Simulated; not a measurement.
{"formula": "Sr2Ge3O8", "space_group": "C2/m", "property": "vacancy", "of": {"defect": "Sr vacancy", "charge": 0}, "method": {"name": "r²SCAN supercell, relaxed in a fixed cell", "program": "dft", "known_error": "In 25 pure metals the vacancy's energy was 0.3 eV from the measured one on average and up to 1.1 eV off, and five vacancies other than O's in compounds with a gap were 0.2 to 1.1 eV too low; no alloy or metallic compound was checked, and of magnetic compounds only two oxides, whose O vacancies were 0.3 and 0.9 eV too high."}, "notes": ["Those differ slightly, which adds to the error of any difference between the runs, and can by itself fail a check.", "Only the neutral defect was calculated, though in a crystal with a gap a charged one may cost less.", "The remaining notes are on the crystal's structure and ground state.", "The gap in r²SCAN is typically 20 to 30% too narrow, by our tests."], "values": {"formation_energy_with_its_atom_put_in_its_element_eV": null, "element_as": null, "change_of_net_moment_muB": null}, "structure": {"cell": {"a": 11.768, "b": 5.973, "c": 4.969, "beta": 109.83}, "sites": [["Sr", "4i", 0.2778, 0, 0.8312], ["Ge", "2a", 0, 0, 0], ["Ge", "4h", 0, 0.2639, 0.5], ["O", "4i", 0.0936, 0, 0.3969], ["O", "4i", 0.3983, 0, 0.5256], ["O", "8j", 0.0904, 0.218, 0.8828]], "relaxed_in": "r²SCAN", "starting_structure": "a calculated one from the Alexandria database"}, "ground_state": {"method": "r²SCAN", "program": "dft", "energy_above_hull_meV_per_atom": 51, "magnetic_order": "none"}, "notes_on_the_results": {"notes": ["Its energy isn't settled. Of the 31 atoms over 5.2 Å away, it moves 1 by more than the 0.5 Å that is allowed. The largest such move is O's 0.52 Å, so the supercell may be too small for it, or the crystal unstable. The crystal itself has a lower form, into which the defect lets it relax. With the atom put back, the supercell of 78 atoms relaxes to 3 meV per atom under the crystal, or 0.21 eV in all. There O has moved furthest, by 0.59 Å, and to within 0.1 Å the space group is P-1. In a supercell of 78 atoms that repeats every 10.1 Å, the calculation gave 9.68 eV for the vacancy, against fcc Sr (space group Fm-3m, ferromagnetic in r²SCAN, unlike the real metal; the moments lower that metal by about 8 meV per Sr atom). The vacancy is set against the supercell relaxed without it, which lies 0.21 eV under the undistorted crystal. A lone vacancy's energy in this crystal may be very different, so nothing here counts as a value. A learned potential (PET-OMat) gave DFT its first guess. Four further starting structures for DFT had a new bond between two of the vacancy's anions. One of those gave the lowest form. Its lead over the other forms may include the crystal's own gain."]}, "run_times": {"this_property": ["The learned potential PET-OMat, relaxations of a supercell with a vacancy (77 atoms, 1 defect position): 62 s on 16 vCPUs (AMD EPYC).", "r²SCAN relaxation in a fixed cell, 9 runs (8 k-points): from 55 s (77 atoms, 11 steps) to 3.5 min (77 atoms, spin-polarised, 11 steps) on 16 vCPUs (Intel Xeon), summing to 17 min.", "r²SCAN single point, 17 runs: from 34 s (77 atoms, 8 k-points, spin-polarised) to 3.2 min (77 atoms, 3×3×3 k-mesh, spin-polarised) on 16 vCPUs (Intel Xeon), summing to 21 min.", "r²SCAN single point, 2 runs (13 atoms): 4 s (48 k-points) and 12 s (162 k-points) on 4 vCPUs.", "r²SCAN single point, 2 runs (77 atoms, 8 k-points, spin-polarised): 1.7 to 3.2 min each on 16 vCPUs.", "Together these used 12 vCPU-hours.", "Its runs, timed or not, include those on the perfect crystal, but not any shared ones behind its element's energy."]}}